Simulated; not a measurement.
{"formula": "YIrSi3", "space_group": "I4mm", "property": "electric field gradients and quadrupole couplings", "method": {"name": "r²SCAN", "program": "dft", "known_error": "These runs use's own PAW data, which differ from the ground state's."}, "notes": ["The gradients are for atoms at rest. Vzz is the tensor's principal value of largest size. A coupling is the size of eQVzz/h, for the isotope's tabulated quadrupole moment Q (Stone, IAEA, INDC(NDS)-0833, 2021). A site's number counts its element's sites in the structure's order.", "Spin–orbit coupling is left out, which can move the gradients at and beside Ir. In our tests it moved some heavy elements' by next to nothing, and Bi's in Bi₂Se₃ by over half."], "caution": "Some of these results are doubtful; see the notes after them.", "structure": {"cell": {"a": 4.174, "c": 9.784}, "sites": [["Y", "2a", 0, 0, 0], ["Ir", "2a", 0, 0, 0.3452], ["Si", "2a", 0, 0, 0.5827], ["Si", "4b", 0, 0.5, 0.233]], "relaxed_in": "r²SCAN", "starting_structure": "a calculated one from the Materials Project"}, "values": {"sites": {"Y": {"Vzz_1e21_V_per_m2": 2.24, "asymmetry": 0.0}, "Ir": {"Vzz_1e21_V_per_m2": -9.53, "asymmetry": 0.0, "Vzz_axis": "along c (towards a neighbouring Si)", "isotope": "191Ir", "quadrupole_coupling_size_MHz": 188, "highest_NQR_line_MHz": 94.0}, "Si1": {"Vzz_1e21_V_per_m2": -4.48, "asymmetry": 0.0}, "Si2": {"Vzz_1e21_V_per_m2": 5.99, "asymmetry": 0.13}}}, "ground_state": {"method": "r²SCAN", "program": "dft", "energy_above_hull_meV_per_atom": 5, "magnetic_order": "none"}, "notes_on_the_results": {"notes": ["By Löwdin's projections in the DFT code, Ir's d orbitals hold 8.15 electrons, and dxy + dx²−y² − (dxz + dyz)/2 − dz² is −0.03, with z along the axis of Vzz. These counts move charge from anions to cations, so they compare only between sites with like neighbours, and to about 0.03 electron. A positive imbalance makes Vzz more positive, but uneven p orbitals, which aren't counted, often outweigh it.", "The gradient at Ir is less sure than the known error says.", "At Y, Si1 and Si2, a coarser mesh of k-points may change the gradient by up to a quarter, or by 0.04 × 10²¹ V/m² where it is small."]}, "run_times": {"this_property": ["r²SCAN single point with electric field gradients (5 atoms, 4,800 k-points): 42 s on 4 vCPUs (Intel Xeon).", "r²SCAN single point with electric field gradients on a coarser k-mesh as a check (5 atoms, 2,025 k-points): 14 s on 4 vCPUs (Intel Xeon).", "r²SCAN single point (5 atoms, 1,125 k-points): 11 s on 4 vCPUs (Intel Xeon).", "Together these used 4.5 vCPU-minutes."]}}